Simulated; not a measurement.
{"fragment": "H2O", "formula": "H2O", "covered_by": "(Cp)*, 3 in the cell, or 1.6 a nm²", "abbreviations": {"Cp": "cyclopentadienyl, C5H5"}, "face": "Ir(211)", "about": "Part of a network of reactions for the thermal atomic layer deposition of Ir on itself. The slab was cut from the crystal at rev-vdW-DF2's lattice (a = 3.859 Å), and is 8.5 Å thick, with its lowest 50% of atoms held. It has (111) terraces three atoms wide, between (100) steps. In rev-vdW-DF2's tests of this slab with Cl, CO and an adatom, a finer k-mesh than the energies' moved an energy of adsorption by up to 0.008 eV (0.4%), a wider cell (where the site was the same) by 0.009 eV (0.5%), and more held layers by 0.02 eV (1.2%), where the percentages are of those energies' mean size.", "method": "Plane-wave PAW DFT in our DFT code. rev-vdW-DF2 made the structures and vibrations, from starts that learned potentials proposed, and r²SCAN+rVV10, optB88-vdW and RPBE are single points on those structures. optB88-vdW is close kin to rev-vdW-DF2, so their agreement shows little. RPBE has no dispersion, so it binds large fragments too weakly, to the slab and to each other. A star marks what is adsorbed. Energies are electronic, with no zero-point energy unless they say so. PET-MAD ran with D3 dispersion. The slab is Ir120, with its lowest 60 atoms held, in a cell of 1.82 nm² by 25 Å, with a dipole correction. Its k-mesh is 2×2 shifted for structures and 2×2 shifted for energies, which are extrapolated from a Gaussian smearing of 0.2 eV. Each energy had a search for lower electronic states. rev-vdW-DF2's also tested for a magnet, and the other methods have spin only where it found one. In a bond or a structure the slab's atoms are marked (s) and the layer's (l), and z is from the slab's highest atom under the layer alone. Atoms count as bonded within 1.22 times the sum of their covalent radii plus 0.1 Å, and hollows of different stacking aren't told apart. Wavenumbers are with the slab held still, so by the reduced mass the stretch of a bond to one of its atoms is too low, by up to about half where that atom is much the lighter. The layer is held still too, so the stretch of a heavy atom's bond to one of its light atoms can be several times too low. The layer's copies are spectators, and whatever the equation names is added to them. Every structure has that same count, which stay whole on the slab but are arranged anew, and its energy is taken against the layer alone, as its own search arranged it, which needn't be the lowest way. What is added can squeeze the spectators into the rest of a small cell, which can cost more than on a wide face at this coverage. Only a metal atom that is added, bare or in a complex, may bond to spectators, and not if one of its ligands is their like. Any other bond to one counts as another species, and so as another step. Whether such a layer would form, or last at a process's temperature, isn't tested here.", "the_layer_alone_in_rev-vdW-DF2": {"copies_by_their_bonds": {"C to 1 Ir (×5)": 3}}, "known_errors": ["Against 9 binding energies of H, O and small molecules on Ru, Rh and Ir, derived from measurements, the mean absolute error was 0.33 eV (29% of the mean size) in rev-vdW-DF2, 0.49 (43%) in r²SCAN+rVV10, 0.33 (29%) in optB88-vdW and 0.29 (25%) in RPBE. In rev-vdW-DF2, all of them were too strong. RPBE's error is mostly that of NH₃ and two alkanes, which it binds too weakly or not at all. In rev-vdW-DF2, 7 differences between them of over 0.2 eV (0.61 on average) were 25% off, and 100% had the right sign. So rev-vdW-DF2 missed our pass mark (0.2 eV and 25%, with differences under 50% off and 85% right in sign). Trends between faces are barely tested. No measured case had a halogen, a precursor or a large ligand, or was on Mo or a compound.", "That check is of clean faces. Among spectators only two values were checked, water's binding among O on Ru and CO's barrier to burning among O on Rh (with 0.44 of a layer, against the measured 0.5), and the mean absolute error was 0.18 eV (20% of the mean size) in rev-vdW-DF2, 0.33 (37%) in r²SCAN+rVV10, 0.18 (21%) in optB88-vdW and 0.27 (30%) in RPBE. These are too few for a pass.", "A lower arrangement may exist. A fragment that is no step's reactant has seldom had such a start.", "Of 161 random states and tops on covered faces, a search twice as long from another seed found one lower by over 0.1 eV for 29 (18%), by 1.12 eV at most, and only a higher one for 25. It found one for 1 of the 2 that had none.", "In 14 random cases with no spin in the narrower cells, VASP's r²SCAN+rVV10 gave the saddles' heights over their two ends within 0.008 eV of this program's on average (1.0% of their mean size), and 0.04 eV at worst."], "search": "The learned potential PET-MAD relaxed 66 starts, and then 32 changes to the lowest. Another learned potential relaxed the lowest again. DFT relaxed 4 of the proposed structures.", "reaction": "H2O(g) → H2O*", "its_energy_eV": {"covered": {"rev-vdW-DF2": -0.64, "r²SCAN+rVV10": -0.8, "optB88-vdW": -0.63, "RPBE": -0.17, "range": "0.63 eV, 113% of their mean size (0.17 eV without RPBE)", "signs": "agree"}, "clean": {"rev-vdW-DF2": -0.72, "r²SCAN+rVV10": -0.9, "optB88-vdW": -0.71, "RPBE": -0.29}}, "rise_from_the_clean_face_eV": {"rev-vdW-DF2": 0.08, "r²SCAN+rVV10": 0.1, "optB88-vdW": 0.08, "RPBE": 0.12, "range": "0.04 eV, of values near zero (0.02 eV without RPBE)", "signs": "agree"}, "in_rev-vdW-DF2": {"bonded": "O to 1 Ir", "bonded_on_the_clean_face": "O to 1 Ir", "bonds_to_the_slab_Å": {"O1–Ir(s)": [2.3]}, "own_bonds_Å": {"O1–H2": 0.99, "O1–H3": 0.98}, "bader_charge_e": 0.05, "bader_charges_e": {"O1": -1.08, "H2": 0.56, "H3": 0.57}, "work_function_eV": {"the_layer_alone": 4.24, "with_it": 4.18}, "wavenumbers_cm-1": "76 101 211 225 597 666 1541 3330 3531", "to_the_nearest_spectators_Å": ["O1–H(l) 3.01", "H2–H(l) 3.48", "H3–H(l) 3.88"], "structure_Å": "O1 0.00 0.00 1.65; H2 0.68 0.50 1.13; H3 0.36 -0.91 1.67; Ir(s) -1.48 -0.28 -0.09; H(l) -1.09 2.66 2.53; H(l) 3.18 2.71 2.12; H(l) 3.98 -2.18 2.31"}, "notes": ["Some of the clean face's values are from a cell of another width."], "run_times": ["a search for a fragment's layers with the learned potential PET-MAD (220 atoms): 7,544 s on 16 vCPUs (AMD EPYC).", "anneals by molecular dynamics, and relaxations with a learned potential, and not DFT (150 atoms): 92 s on one shared H100.", "relaxations with a learned potential, and not DFT, 2 runs (150 to 153 atoms): 2 s each on one shared H100.", "rev-vdW-DF2 relaxation of a slab in our DFT code, 8 runs (150 to 153 atoms): 421 to 1,380 s each on 16 vCPUs (AMD EPYC, Intel Xeon).", "rev-vdW-DF2 single point on a slab in our DFT code, with a search for lower electronic states, 5 runs (150 to 153 atoms): 77 to 2,011 s each on 16 vCPUs (AMD EPYC, Intel Xeon).", "a search for a fragment's poses with the learned potential PET-MAD (123 atoms): 286 s on 16 vCPUs (AMD EPYC).", "a search for a fragment's poses among spectators with the learned potential PET-MAD (153 atoms): 533 s on 16 vCPUs (AMD EPYC).", "r²SCAN+rVV10 single point on a slab in our DFT code, with a search for lower electronic states, 2 runs (150 to 153 atoms): 275 to 308 s each on 16 vCPUs (AMD EPYC).", "optB88-vdW single point on a slab in our DFT code, with a search for lower electronic states, 2 runs (150 to 153 atoms): 112 to 316 s each on 16 vCPUs (AMD EPYC, Intel Xeon).", "RPBE single point on a slab in our DFT code, with a search for lower electronic states, 2 runs (150 to 153 atoms): 76 to 133 s each on 16 vCPUs (AMD EPYC, Intel Xeon).", "rev-vdW-DF2 force constants of an adsorbate by finite differences in our DFT code (153 atoms): 764 s on 16 vCPUs (AMD EPYC)."]}